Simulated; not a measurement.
{"formula": "AgCuIn2Se4", "space_group": "I-42m", "property": "dielectric response", "method": {"name": "r²SCAN perturbation theory for the field, and r²SCAN+rVV10 finite displacements for the vibrations, at 0 K", "program": "dft", "known_error": "In our tests against measurements, in r²SCAN, electronic permittivities were typically 5% off (81 crystals)."}, "notes": ["HSE06, or a U, can also open a gap in a crystal that is really a metal, and an insulator's response then doesn't apply to it.", "The remaining notes are on the crystal's structure and ground state.", "r²SCAN+rVV10 puts Cu's and Ag's filled d levels too high, so such a compound's gap is typically 0.6 to 1.1 eV too narrow, and can close."], "values": {"static_permittivity": null, "electronic_permittivity": null, "ionic_permittivity": null, "refractive_index": null, "principal_refractive_indices": null, "birefringence": null, "reflectance_below_the_gap": null, "electronic_polarisability_Å3_per_formula_unit": null, "static_permittivity_tensor": null, "electronic_permittivity_tensor": null, "born_charges_e": null, "infrared_active_frequencies_cm-1": null, "permittivity_that_each_adds": null, "other_optical_frequencies_cm-1": null, "highest_polar_longitudinal_frequency_cm-1": null}, "structure": {"cell": {"a": 5.921, "c": 11.774}, "sites": [["Ag", "2a", 0, 0, 0], ["Cu", "2b", 0, 0, 0.5], ["In", "4d", 0, 0.5, 0.25], ["Se", "8i", 0.2338, 0.2338, 0.3825]], "relaxed_in": "r²SCAN+rVV10", "starting_structure": "a calculated one from the Alexandria database"}, "ground_state": {"method": "r²SCAN+rVV10", "program": "dft", "energy_above_hull_meV_per_atom": 6, "magnetic_order": "none"}, "notes_on_the_results": {"notes": ["No permittivity is given. In r²SCAN+rVV10 the crystal has no gap, so it screens a steady field completely.", "The crystal has no gap in r²SCAN+rVV10, and a separate run found one of 0.63 eV in HSE06."]}}